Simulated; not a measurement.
{"title": "The residual resistivity of CoSi2 (fluorite) with vacancies on sites of Si, 2.9 for each 100 of all its sites, which is 4% of its Si sites", "composition, at.%": {"Co": 34.3, "Si": 65.7}, "the perfect crystal": "CoSi2 (fluorite), Fm-3m (225)", "series": ["The residual resistivity of CoSi2 (fluorite) with vacancies on sites of Si", "The residual resistivity of CoSi2 (fluorite) with defects, about 3 for each 100 of all the crystal's sites", "The residual resistivity of silicides with vacancies on sites of Si, about 3 for each 100 of all the crystal's sites"], "method": "The Kubo–Greenwood formula, summed by our own script on the levels and velocities of plane-wave PAW DFT in VASP 6.6.1, in r²SCAN, PBEsol and LDA, all on structures that PBEsol relaxed at 400 eV on 2×2×2 k-points. Each method has one self-consistent run on each cell, on 8 other inequivalent k-points, at 400 eV, with a Gaussian smearing of 0.1 eV and the PBE PAW datasets Si and Co. These cells have no spin, since PBEsol, begun with parallel moments, had kept none over 0.15 μB by the end of its relaxation, though its iterations can lose weak ones. A periodic cell conducts perfectly by itself, so each one's conductivity, as a mean over directions, was summed with an added scattering rate η of 0.1 to 0.5 eV (a Lorentzian's half width), and fitted to 1/(ρ + aη) + cη. The result is the cells' mean ρ, and the extrapolation is our own. The atoms are at rest, so it leaves out phonons, as well as grain boundaries, surfaces, spin–orbit coupling and localisation beyond the cell.", "structures found by": "Three supercells of different shapes each had 69 Co and 138 Si sites. In each, 6 random Si atoms were taken out. Each cell was shaken and relaxed on the learned potential PET-MAD, and PBEsol then relaxed its atoms and its cell. The disorder is frozen in, and wasn't annealed. We didn't calculate whether the crystal would hold so much, or would hold it in this form, so a real film may instead have other defects, clusters or a second phase.", "our tests": "We compared about 680 of our results with about 3 defects for each 100 sites, in PBEsol, with the dilute limit by another method and program, which they needn't match exactly. In hosts with ample carriers, about 530 defects with no spin gave a median of 0.99 times that limit, with four fifths between 0.78 and 1.22 times, and all between 0.3 and 2.5. Another 70 weak scatterers, whose limit is under 5 µΩ·cm, gave 0.8 to 2.3 times, and 34 that were run with spin 0.2 to 1.9. In semimetals and other hosts with few carriers, 46 gave 0.1 to 3.3 times. That leaves out the cases that we call unresolved and ten whose guests lay in another place, and no larger amount was compared. The functionals share these errors, so their spread is no bound on them.", "lab check": "This method narrowly passed its lab check on crystals. r²SCAN (or PBEsol, for three with moments) was off by a factor of 1.32 on average, where our limit for passing is 1.35, against the measured residual resistivities of 21 crystals with 2 to 26% of vacancies or solutes. It gave 0.6 to 1.3 times the measured value, but 3.5 times for one nitride whose perfect crystal is unstable. It put in the right order all ten pairs that differ only in amount, and whose measured values differ by over 20%. None had interstitials or exchanged atoms, and none was of NiAl, TiN, Ru, Mo, Rh or Ir.", "results": {"r²SCAN": {"the residual resistivity, in µΩ·cm": 57.1, "the same from each cell alone, µΩ·cm": [51.0, 62.1, 58.1], "the same from η of 0.2 to 0.6 eV, µΩ·cm": 60.0, "the same for the perfect crystal, which should give zero, µΩ·cm": 0.3, "states at the Fermi level, per eV and atom": 0.34, "the perfect crystal's states there": 0.31}, "PBEsol": {"the residual resistivity, in µΩ·cm": 55.8, "the same from each cell alone, µΩ·cm": [49.3, 59.4, 58.9], "the same from η of 0.2 to 0.6 eV, µΩ·cm": 58.8, "the same for the perfect crystal, which should give zero, µΩ·cm": 0.4, "states at the Fermi level, per eV and atom": 0.36, "the perfect crystal's states there": 0.34}, "LDA": {"the residual resistivity, in µΩ·cm": 55.5, "the same from each cell alone, µΩ·cm": [48.9, 59.1, 58.4], "the same from η of 0.2 to 0.6 eV, µΩ·cm": 58.4, "the same for the perfect crystal, which should give zero, µΩ·cm": 0.4, "states at the Fermi level, per eV and atom": 0.36, "the perfect crystal's states there": 0.34}}, "the methods' range, as % of their mean": 3, "the resistivity over the number of defects for each 100 of all the sites, µΩ·cm": {"r²SCAN": 20, "PBEsol": 19, "LDA": 19}, "each element's rough share of the states at the Fermi level within the atoms' spheres, in r²SCAN, %": {"Co": 79, "Si": 21}, "the relaxed cells, in PBEsol": {"density, g/cm³": 5.07, "the perfect crystal's density, g/cm³": 5.09, "swelling over the perfect crystal with as many sites, % by volume (unsure by 0.5 points or more)": -1.6, "the largest principal strain of any cell against the perfect crystal, at equal volumes, % (unsure by up to 2 points)": 0.4, "rms move of the atoms from their sites, Å": 0.09, "shortest and typical distance from an atom of the first element to the nearest of the second, Å": {"Co–Co": [3.19, 3.67], "Co–Si": [2.24, 2.28], "Si–Si": [2.51, 2.59]}}, "the first cell": {"vectors, Å": [[5.296, -7.957, 7.98], [-10.536, -7.909, -2.649], [7.902, -7.917, -10.571]], "atoms, Å": [["Si", 3.95, -11.88, -6.6], ["Si", 3.93, -11.86, -9.23], ["Si", 6.59, -9.26, -6.57], ["Si", 6.6, -9.24, -9.28], ["Si", -1.34, -14.53, -9.25], ["Si", 1.4, -17.09, -6.66], ["Si", 3.94, -14.54, -3.92], ["Si", 3.96, -14.52, -6.57], ["Si", 6.61, -11.91, -3.9], ["Si", 6.54, -11.92, -6.65], ["Si", -1.28, -17.17, -6.55], ["Si", -1.27, -17.12, -9.27], ["Si", 1.39, -14.53, -6.62], ["Si", 3.96, -17.17, -3.9], ["Si", 6.63, -14.52, -1.29], ["Si", 6.58, -14.54, -3.93], ["Si", 9.23, -11.9, -4.0], ["Si", 1.32, -17.19, -3.93], ["Si", 6.6, -17.17, -1.25], ["Si", 3.97, -6.6, -6.6], ["Si", 9.24, -14.62, -1.29], ["Si", 1.33, -19.85, -1.32], ["Si", 1.37, -19.82, -3.95], ["Si", 3.97, -17.16, -1.27], ["Si", -1.28, -11.92, -9.26], ["Si", 1.29, -9.18, -6.62], ["Si", -1.25, -14.52, -6.61], ["Si", 1.31, -11.85, -3.99], ["Si", 1.34, -11.9, -6.61], ["Si", 3.9, -9.3, -3.89], ["Si", 3.98, -9.25, -6.55], ["Si", -3.91, -14.53, -6.56], ["Si", -3.91, -14.54, -9.24], ["Si", -1.26, -11.93, -6.69], ["Si", 1.35, -14.49, -3.9], ["Si", 3.97, -11.86, -1.27], ["Si", 3.95, -11.89, -3.9], ["Si", 6.65, -9.26, -1.28], ["Si", 6.67, -9.34, -3.87], ["Si", -1.22, -14.46, -3.88], ["Si", 1.29, -17.26, -1.32], ["Si", 3.88, -14.45, 1.29], ["Si", 3.89, -14.47, -1.24], ["Si", 6.64, -11.9, 1.35], ["Si", 6.6, -11.92, -1.28], ["Si", -1.31, -17.2, -1.3], ["Si", -1.27, -17.12, -3.94], ["Si", 1.31, -14.54, -1.25], ["Si", 6.69, -14.51, 1.33], ["Si", -6.57, -11.87, -6.61], ["Si", 9.26, -11.93, 1.43], ["Si", -3.94, -9.24, -6.64], ["Si", -3.9, -11.89, -6.59], ["Si", -1.32, -9.22, -4.01], ["Si", -1.33, -9.22, -6.65], ["Si", 1.3, -6.6, -3.95], ["Si", -1.27, -11.86, -3.92], ["Si", 1.31, -9.23, -1.27], ["Si", 1.3, -9.26, -3.95], ["Si", 3.97, -6.61, -1.33], ["Si", 3.98, -6.63, -3.93], ["Si", -3.91, -11.87, -3.96], ["Si", -1.27, -14.51, -1.28], ["Si", 3.92, -9.28, 1.34], ["Si", 3.96, -9.27, -1.28], ["Si", -3.98, -14.56, -1.3], ["Si", -3.91, -14.53, -3.96], ["Si", -1.34, -11.89, -1.26], ["Si", 1.28, -14.48, 1.36], ["Si", 3.94, -11.93, 3.99], ["Si", 3.99, -11.9, 1.33], ["Si", 6.59, -9.25, 4.02], ["Si", 6.63, -9.24, 1.37], ["Si", -1.3, -14.51, 1.35], ["Si", 1.31, -3.97, -3.97], ["Si", -6.58, -9.21, -3.98], ["Si", -1.28, -17.2, 1.39], ["Si", -3.95, -6.55, -3.99], ["Si", -3.91, -9.24, -3.98], ["Si", -1.33, -6.64, -1.24], ["Si", -1.3, -6.6, -3.97], ["Si", 1.32, -3.92, -1.32], ["Si", -3.93, -11.89, -1.32], ["Si", -1.26, -9.34, 1.36], ["Si", -1.31, -9.26, -1.2], ["Si", 1.32, -6.61, 1.34], ["Si", 1.33, -6.61, -1.31], ["Si", -6.58, -11.87, -1.32], ["Si", -6.57, -11.87, -3.95], ["Si", -3.95, -9.22, -1.3], ["Si", -1.34, -11.94, 1.28], ["Si", 1.28, -9.34, 3.99], ["Si", 1.34, -9.25, 1.32], ["Si", 3.92, -6.65, 4.01], ["Si", 3.97, -6.61, 1.35], ["Si", -3.95, -11.93, 1.38], ["Si", -1.22, -14.47, 3.94], ["Si", -4.01, -4.05, -1.27], ["Si", 1.39, -11.96, 4.07], ["Si", 3.97, -9.25, 6.67], ["Si", 3.88, -9.34, 3.96], ["Si", -3.9, -14.49, 4.01], ["Si", -3.98, -14.56, 1.37], ["Si", -9.23, -9.21, -3.97], ["Si", -6.52, -6.56, -1.38], ["Si", -6.53, -9.22, -1.3], ["Si", -3.93, -6.64, -1.25], ["Si", 6.56, -11.87, -9.25], ["Si", -1.3, -3.96, -1.31], ["Si", -9.16, -9.14, -1.28], ["Si", -3.87, -9.38, 1.39], ["Si", 6.56, -14.54, -6.62], ["Si", -1.27, -6.61, 1.35], ["Si", 9.21, -11.87, -6.59], ["Si", 1.34, -3.95, 1.34], ["Si", 1.36, -17.14, -9.26], ["Si", 3.93, -19.83, -6.58], ["Si", 6.57, -17.21, -3.96], ["Si", -1.29, -9.27, 4.02], ["Si", 9.19, -14.53, -3.94], ["Si", 1.32, -6.63, 3.99], ["Si", 1.29, -19.8, -6.56], ["Si", -6.57, -11.89, 1.35], ["Si", 3.96, -17.14, -6.64], ["Si", 6.66, -19.92, -3.77], ["Si", 3.94, -9.22, -9.26], ["Si", 9.16, -17.29, -3.98], ["Si", 11.84, -14.53, -1.28], ["Si", 11.79, -14.53, -3.88], ["Si", 3.97, -19.79, -3.95], ["Si", -1.21, -14.43, -11.95], ["Si", 1.34, -11.84, -9.22], ["Co", 0.14, -15.7, -10.51], ["Co", 2.63, -13.38, -10.36], ["Co", 5.23, -10.56, -10.6], ["Co", 0.04, -18.44, -7.93], ["Co", 2.74, -15.73, -8.08], ["Co", 5.17, -13.28, -8.01], ["Co", 7.91, -10.54, -7.93], ["Co", 2.65, -18.44, -5.29], ["Co", 5.25, -15.85, -5.26], ["Co", 7.87, -13.22, -5.31], ["Co", 5.3, -18.51, -2.58], ["Co", 7.9, -15.91, -2.64], ["Co", 10.45, -13.16, -2.54], ["Co", -2.61, -13.2, -10.61], ["Co", -2.61, -15.88, -7.88], ["Co", 0.13, -13.31, -8.03], ["Co", 2.64, -10.5, -7.9], ["Co", 5.29, -7.94, -7.91], ["Co", 0.07, -15.8, -5.26], ["Co", 2.65, -13.2, -5.24], ["Co", 5.29, -10.6, -5.23], ["Co", -0.07, -18.6, -2.69], ["Co", 2.62, -15.86, -2.57], ["Co", 5.25, -13.22, -2.59], ["Co", 8.03, -10.67, -2.52], ["Co", 5.26, -15.78, 0.04], ["Co", 8.03, -13.17, -0.02], ["Co", -5.23, -13.22, -7.9], ["Co", -2.63, -10.6, -7.98], ["Co", -2.55, -13.2, -5.26], ["Co", -0.01, -10.56, -5.34], ["Co", 2.64, -7.92, -5.26], ["Co", -2.58, -15.81, -2.61], ["Co", 0.13, -13.08, -2.5], ["Co", 2.54, -10.65, -2.52], ["Co", 5.3, -7.99, -2.62], ["Co", 0.01, -15.9, 0.04], ["Co", 2.47, -13.02, 0.02], ["Co", 5.32, -10.56, 0.05], ["Co", 5.29, -13.24, 2.65], ["Co", 7.92, -10.58, 2.71], ["Co", -5.24, -10.55, -5.28], ["Co", -2.65, -7.86, -5.34], ["Co", -5.25, -13.2, -2.65], ["Co", -2.6, -10.52, -2.61], ["Co", -0.03, -7.95, -2.6], ["Co", 2.64, -5.28, -2.64], ["Co", -2.69, -13.25, 0.01], ["Co", 0.1, -10.67, 0.03], ["Co", 2.65, -7.9, 0.02], ["Co", -2.59, -15.83, 2.69], ["Co", 0.06, -13.06, 2.63], ["Co", 2.53, -10.71, 2.57], ["Co", 5.23, -7.98, 2.69], ["Co", 5.26, -10.59, 5.31], ["Co", -7.89, -10.51, -2.62], ["Co", -5.23, -7.89, -2.7], ["Co", -2.61, -5.32, -2.58], ["Co", -5.23, -10.6, 0.03], ["Co", -2.68, -7.93, 0.16], ["Co", 0.02, -5.27, 0.01], ["Co", -5.32, -13.24, 2.71], ["Co", -2.53, -10.69, 2.76], ["Co", 0.02, -7.96, 2.67], ["Co", 2.64, -5.29, 2.68], ["Co", -2.48, -13.09, 5.25], ["Co", -0.1, -10.76, 5.29], ["Co", 2.59, -8.0, 5.33], ["Co", 2.69, -23.72, -5.22]]}, "run_times": ["relaxations with the learned potential PET-MAD, and not DFT, 4 runs (201 to 207 atoms): 37 to 48 s each on 4 vCPUs (AMD EPYC).", "PBEsol test for moments, in VASP, 4 runs (201 to 207 atoms): 1,613 to 2,248 s each on 32 vCPUs (AMD EPYC, Intel Xeon).", "PBEsol relaxation, in VASP, 5 runs (201 to 207 atoms): 452 to 5,793 s each on 32 vCPUs (AMD EPYC).", "r²SCAN single point with optical matrix elements, in VASP, 6 runs (201 to 207 atoms): 1,661 to 3,092 s each on 32 vCPUs (AMD EPYC, Intel Xeon).", "PBEsol single point with optical matrix elements, in VASP, 6 runs (201 to 207 atoms): 1,045 to 3,176 s each on 32 vCPUs (AMD EPYC, Intel Xeon).", "LDA single point with optical matrix elements, in VASP, 6 runs (201 to 207 atoms): 1,208 to 2,639 s each on 32 vCPUs (AMD EPYC, Intel Xeon)."]}